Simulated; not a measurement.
{"formula": "YPtSn3", "space_group": "Cmmm", "property": "orbital make-up of the electronic states", "method": {"name": "r²SCAN, with Löwdin's projections of the states", "program": "our DFT code", "known_error": "In our tests on 61 crystals, our DFT code and VASP agreed within 0.05 eV on a centre and 1 point on a share nine times in ten, but another choice of orbitals often changes a share by 10 to 60% of itself, and typically moves a centre by 0.1 eV, or by 0.3 for an early metal's d and 0.7 for a metal's p."}, "notes": ["Our DFT code projects the states on free atoms' orbitals, made orthogonal by Löwdin's method, and our own script averages over energy, so counts and shares are approximate.", "A shell's centre is the mean energy of the middle 80% of its filled states, over all its element's atoms, and its marks are the means around their 10% and 90% points. Its count includes its share of the bonds, so a formally empty shell has one too.", "Energies are from the Fermi level, and states are counted down to −12 eV, or −17 for Y 4d, Sn 5s and Sn 5p. A shell may have gaps between its marks, so its centre is a mean and needn't be a level. Weight in a distant band can pull a mark far out, and the centre too.", "Densities of states are of both spins, and are converged to about 5%, except beside narrow peaks and in dips. Those at the Fermi level are averaged over about 0.1 eV, so beside a steep edge they take in its tail.", "The rest of the states lies in shells that aren't named, such as most elements' outer s, or in no orbital, as between the atoms. Most metals' empty p shells aren't projected on, so their neighbours' counts and shares take in part of that weight.", "The d shell of Y is wide enough to take in part of the neighbours' states, so its weight in the filled states and at the Fermi level can be too high.", "These states are calculated without spin–orbit coupling, which would split Pt 5d and Sn 5p.", "The remaining notes are on the crystal's structure and ground state.", "r²SCAN puts grey tin, the reference for Sn, about 0.1 eV per atom too far below white tin, the metal (against the real difference in Mehl et al., arXiv:2010.07168). So a metal's formation energy can be about 0.1 eV too high for each Sn atom, as our fit to measured intermetallics also finds, with a wide scatter. That changes its energy above the hull only where elemental Sn is a competing phase."], "values": {"filled_shells": {"Y 4d": {"electrons_per_atom": 2.1, "centre_eV": -2.36, "lower_mark_eV": -7.2, "upper_mark_eV": -0.4}, "Pt 5d": {"electrons_per_atom": 9.1, "centre_eV": -4.26, "lower_mark_eV": -5.9, "upper_mark_eV": -2.3}, "Sn 5s": {"electrons_per_atom": 1.4, "centre_eV": -8.17, "lower_mark_eV": -10.6, "upper_mark_eV": -3.1}, "Sn 5p": {"electrons_per_atom": 2.7, "centre_eV": -3.66, "lower_mark_eV": -7.9, "upper_mark_eV": -1.1}}, "states_at_the_fermi_level_per_eV_per_atom": 0.26, "mean_states_per_eV_per_atom_in_ranges_from_the_fermi_level": {"−1.5 to 0 eV": 0.39, "−0.3 to 0 eV": 0.27, "0 to 0.3 eV": 0.26, "0 to 1.5 eV": 0.45}, "shares_at_the_fermi_level_percent": {"Y 4d": 38, "Sn 5p": 36, "Pt 5d": 10, "Sn 5s": 10, "the rest": 5}, "states_at_the_fermi_level_per_eV_per_atom_of_its_element": {"Y 4d": 0.5, "Pt 5d": 0.14, "Sn 5s": 0.045, "Sn 5p": 0.16}}, "structure": {"cell": {"a": 4.585, "b": 24.437, "c": 4.434}, "sites": [["Y", "4i", 0, 0.1657, 0], ["Pt", "4j", 0, 0.3843, 0.5], ["Sn", "4i", 0, 0.4421, 0], ["Sn", "4j", 0, 0.0589, 0.5], ["Sn", "4j", 0, 0.2805, 0.5]], "relaxed_in": "r²SCAN", "starting_structure": "a guess, made by putting other elements into a known structure and scaling its cell"}, "ground_state": {"method": "r²SCAN", "program": "our DFT code", "energy_above_hull_meV_per_atom": 123, "magnetic_order": "none"}, "notes_on_the_results": {"notes": ["Within 1.5 eV of the Fermi level the density of states, per eV and atom and averaged over about 0.1 eV, is highest (0.86) at the upper end of that range. Within 1.5 eV of the Fermi level it is lowest (0.22) at +0.50 eV."]}, "run_times": {"this_property": ["Our DFT code, r²SCAN single point with density of states (10 atoms, 8×8×8 k-mesh, 15×15×15 k-mesh for the density of states): 41 s on 16 vCPUs (AMD EPYC)."]}}